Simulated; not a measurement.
{"formula": "Au12In5Ga2", "space_group": "C2/m", "property": "orbital make-up of the electronic states", "method": {"name": "r²SCAN, with Löwdin's projections of the states", "program": "our DFT code", "known_error": "In our tests on 61 crystals, our DFT code and VASP agreed within 0.05 eV on a centre and 1 point on a share nine times in ten, but another choice of orbitals often changes a share by 10 to 60% of itself, and typically moves a centre by 0.1 eV, or by 0.3 for an early metal's d and 0.7 for a metal's p."}, "notes": ["Our DFT code projects the states on free atoms' orbitals, made orthogonal by Löwdin's method, and our own script averages over energy, so counts and shares are approximate.", "A shell's centre is the mean energy of the middle 80% of its filled states, over all its element's atoms, and its marks are the means around their 10% and 90% points. Its count includes its share of the bonds, so a formally empty shell has one too.", "Energies are from the Fermi level, and states are counted down to −12 eV, or −17 for In 5s, In 5p, Ga 4s and Ga 4p. A shell may have gaps between its marks, so its centre is a mean and needn't be a level. Weight in a distant band can pull a mark far out, and the centre too.", "Densities of states are of both spins, and are converged to about 5%, except beside narrow peaks and in dips. Those at the Fermi level are averaged over about 0.1 eV, so beside a steep edge they take in its tail.", "The rest of the states lies in shells that aren't named, such as most elements' outer s, or in no orbital, as between the atoms. Most metals' empty p shells aren't projected on, so their neighbours' counts and shares take in part of that weight.", "These states are calculated without spin–orbit coupling, which would split Au 5d and In 5p."], "values": {"filled_shells": {"Au 5d": {"electrons_per_atom": 9.7, "centre_eV": -4.77, "lower_mark_eV": -6.3, "upper_mark_eV": -3.2}, "In 5s": {"electrons_per_atom": 1.4, "centre_eV": -5.55, "lower_mark_eV": -8.6, "upper_mark_eV": -1.0}, "In 5p": {"electrons_per_atom": 2.1, "centre_eV": -3.91, "lower_mark_eV": -7.6, "upper_mark_eV": -0.6}, "Ga 4s": {"electrons_per_atom": 1.3, "centre_eV": -7.15, "lower_mark_eV": -9.9, "upper_mark_eV": -1.3}, "Ga 4p": {"electrons_per_atom": 2.5, "centre_eV": -4.25, "lower_mark_eV": -7.6, "upper_mark_eV": -0.6}}, "states_at_the_fermi_level_per_eV_per_atom": 0.25, "mean_states_per_eV_per_atom_in_ranges_from_the_fermi_level": {"−1.5 to 0 eV": 0.33, "−0.3 to 0 eV": 0.27, "0 to 0.3 eV": 0.26, "0 to 1.5 eV": 0.28}, "shares_at_the_fermi_level_percent": {"In 5p": 32, "Au 5d": 17, "Ga 4p": 14, "In 5s": 9, "Ga 4s": 4, "the rest": 25}, "states_at_the_fermi_level_per_eV_per_atom_of_its_element": {"Au 5d": 0.068, "In 5s": 0.086, "In 5p": 0.31, "Ga 4s": 0.091, "Ga 4p": 0.33}}, "structure": {"cell": {"a": 11.979, "b": 8.932, "c": 7.263, "beta": 106.94}, "sites": [["Au", "4i", 0.1334, 0, 0.577], ["Au", "4i", 0.4924, 0, 0.7032], ["Au", "8j", 0.1271, 0.226, 0.2587], ["Au", "8j", 0.1444, 0.2289, 0.8533], ["In", "2a", 0, 0, 0], ["In", "4i", 0.2906, 0, 0.3656], ["In", "4i", 0.3322, 0, 0.9206], ["Ga", "4h", 0, 0.2402, 0.5]], "relaxed_in": "r²SCAN", "starting_structure": "a calculated one from the Alexandria database"}, "ground_state": {"method": "r²SCAN", "program": "our DFT code", "energy_above_hull_meV_per_atom": 34, "magnetic_order": "none"}, "notes_on_the_results": {"notes": ["Within 1.5 eV of the Fermi level the density of states, per eV and atom and averaged over about 0.1 eV, is highest (0.37) at the upper end of that range. Within 1.5 eV of the Fermi level it is lowest (0.22) at +0.40 eV."]}, "run_times": {"this_property": ["Our DFT code, r²SCAN single point with density of states (19 atoms, 5×5×5 k-mesh, 10×10×10 k-mesh for the density of states): 2.3 min on 16 vCPUs (Intel Xeon)."]}}